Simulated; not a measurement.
{"subject": "Diffusion of one Co adatom on one layer of pseudomorphic Ag on Ru(0001)", "series": ["Adatoms on one layer of pseudomorphic Ag on Ru(0001), in which the adatom changes", "Co adatoms on Ru(0001), with a pseudomorphic cap beneath them, in which the cap changes"], "substrate": "The cell has Ag₁₆Ru₄₈ and one adatom, in 10.79 × 10.79 Å at 60°, and is 21.9 Å high. It was cut from the hcp crystal (a = 2.697 Å in r²SCAN+rVV10, and r²SCAN+rVV10's c/a of 1.577), with close-packed rows along x, and its lowest 32 atoms are held. The added element's arrangement is a chosen model, begun on the sites that continue the metal's own stacking, and wasn't compared with others, such as mixed, clustered or misfitted ones. The clean slab was relaxed in each semilocal method, also from one random shake, which found nothing lower by over 0.02 eV. No other reconstruction was tried, whatever the real face does.", "method": {"r²SCAN+rVV10": "Plane-wave PAW in the DFT code, with a cutoff of 510 eV (the middle of a smooth one), 3 × 3 k-points centred on Γ, Gaussian smearing of 0.15 eV extrapolated to zero, and a dipole correction. Spin is collinear, with a free moment. Each site and saddle is converged to 0.03 eV/Å on DFT's own forces, and each saddle's DFT curvature along its path is negative or nearly zero, unless a doubt says otherwise. Forces had an SCF tolerance of 1e-6 eV an atom, which is looser than the default. Each energy had the default, and the program's search for lower electronic states.", "PBEsol": "Converged in the same way at its own lattice constant (-0.2%), with a cutoff of 420 eV. Its points began at r²SCAN+rVV10's, and it had no search of its own for other sites or paths.", "RPBE": "Converged in the same way at its own lattice constant (+1.4%), with a cutoff of 420 eV. Its points began at r²SCAN+rVV10's, and it had no search of its own for other sites or paths.", "search": "The learned potential PET-OMat-S v1.0.0, corrected to this case's 25 r²SCAN+rVV10 points, proposed the structures. From 6 unlike places it found 2 sites and traced 1 path between sites, and 4 exchanges with one surface atom, of which DFT followed the lowest if it came within about 0.6 eV of the hops. Every energy here is DFT's, but which sites a saddle joins, and the stability of each point in other directions, rest on that corrected potential. An exchange that DFT didn't follow can still end far below the adatom's lowest site.", "left_out": "The energies have no zero-point or thermal part, and no spin–orbit coupling. The cell is neutral, and the surface has no defects but those named."}, "known_errors": ["No measurement on a strained, capped, alloyed or partly covered metal was compared. Against 87 measured barriers on flat faces, mostly of metals, r²SCAN+rVV10's median error is 26% (0.08 eV), more often too high than too low, which misses our mark of 20%. Between cases that share an adatom or a substrate and differ by over 0.1 eV, it has the right order in 169 of 186 pairs, with a mean error of 47% of the mean difference. The measurements have errors too, and those of different laboratories sometimes differ severalfold. On the 67 that all three have, the median errors are 25% in r²SCAN+rVV10, 26% in PBEsol and 19% in RPBE.", "Against 26 measured adsorption energies of metal atoms, nearly all on metals, r²SCAN+rVV10's median error is 26% (0.53 eV; always guessing the measured median gives 15%), and it binds too strongly in 21. That misses our mark of 10%.", "A harder search from other starts, begun on another potential, was made for 24 random cases of this sort. It changed none of 31 barriers by over 0.03 eV, and 2 more had a value in only one of the searches. Rearranged structures are only met by chance, and it met one over 0.1 eV below the usual search's lowest in 1 of those cases. In one its lowest site was 1.6 eV (20%) higher.", "In 15 random cases on flat metals, two more layers with a finer k-mesh and more vacuum changed barriers by a mean of 0.01 eV (2% of their mean size) and at most 0.03 eV, and adsorption energies by a mean of 0.04 eV (1% or less of their mean size) and at most 0.14 eV. In 1 case the larger cell gave no barrier. In one more the two cells' lowest sites were unlike structures, 2.8 eV apart.", "In 11 random cases on flat metals, a wider cell changed barriers by a mean of 0.01 eV (3% of their mean size) and at most 0.07 eV, and adsorption energies by a mean of 0.04 eV (1% of their mean size) and at most 0.11 eV. In one more the two cells' lowest sites were unlike structures, 1.1 eV apart."], "meanings": "An adsorption energy is from the clean slab and the free atom, and is negative where the atom binds. A barrier for hopping is the highest saddle on the lowest route that was found from the adatom's lowest site to a copy of it, less that site's energy. A structure counts as rearranged, and not as a site, if an atom of the slab has left its place, or if the adatom lies over 2 Å below where it would touch the slab from above (by covalent radii).", "energies_eV": {"barrier for hopping, in the easiest direction": {"r²SCAN+rVV10": 0.046, "PBEsol": 0.069, "RPBE": 0.03}, "adsorption energy": {"r²SCAN+rVV10": -2.703, "PBEsol": -2.85, "RPBE": -1.949}}, "agreement_between_methods": ["The barrier for hopping spans 0.039 eV among these 3 methods, or 81% of their mean size.", "The adsorption energy spans 0.901 eV among these 3 methods, or 36% of their mean size.", "They agree on the sign of each energy that more than one of them gives."], "rates_per_second": {"about": "At 25, 100, 250 and 400 °C, for crossing one copy of that saddle from the site that its barrier counts from, by transition-state theory with no tunnelling or recrossing. Every method takes r²SCAN+rVV10's prefactors, which treat the adatom alone, on a held slab, as a quantum harmonic oscillator. The prefactors haven't been checked against measurements, and an error of 0.1 eV in a barrier changes a rate 49-fold at 25 °C and 5.6-fold at 400 °C.", "hopping, in the easiest direction": {"prefactor": "2.0e12, 2.0e12, 2.0e12, 2.0e12 (from vibrations of 2.5, 2.5 and 5.5 THz at the site, and 3.2 and 5.5 THz across the saddle)", "note": "The barrier is under 3 kT from 25 °C in r²SCAN+rVV10, PBEsol and RPBE. The motion is then no longer by separate hops, and the rate is only a scale.", "r²SCAN+rVV10": "3.3e11, 4.7e11, 7.1e11, 8.9e11", "PBEsol": "1.3e11, 2.3e11, 4.3e11, 6.0e11", "RPBE": "6.1e11, 7.7e11, 1.0e12, 1.2e12", "fastest_over_slowest": "4.6, 3.4, 2.4, 2"}}, "routes_in_r²SCAN+rVV10": {"barrier for hopping, in the easiest direction": "Routes of this height span the whole plane. On the corrected potential one of them has 2 moves, of 1.6 and 1.6 Å, and advances by (-2.7, 0.0) Å."}, "sites_and_saddles_in_r²SCAN+rVV10": {"lowest site": {"place": "an fcc hollow (above no atom of the second layer)", "nearest_neighbours_A": "2 Ag at 2.56, 1 Ag at 2.57", "height_over_the_clean_slab's_outermost_atom_A": 2.0, "most_displaced_atom_of_the_slab": "Ag, by 0.05 Å", "adatom's_Bader_charge_e": 0.25, "adatom's_Hirshfeld_moment_muB": 2.16, "cell's_moment_muB": 2.19, "change_in_the_work_function_eV": -0.39, "atoms_around_the_adatom_A": "Co 0.00 0.00 0.00; Ag -1.36 0.78 -2.02; Ag 1.37 0.78 -2.02; Ag 0.00 -1.59 -2.02; Ag 0.00 3.10 -1.94; Ag -2.69 -1.57 -1.94; Ag 2.70 -1.57 -1.94"}, "saddle of the hop": {"energy_over_the_lowest_site_eV": 0.046, "place": "a bridge", "nearest_neighbours_A": "2 Ag at 2.52, 1 Ag at 2.85", "height_over_the_clean_slab's_outermost_atom_A": 2.0, "most_displaced_atom_of_the_slab": "Ag, by 0.17 Å", "adatom's_Bader_charge_e": 0.24, "adatom's_Hirshfeld_moment_muB": 2.18, "cell's_moment_muB": 2.17, "change_in_the_work_function_eV": -0.37, "adatom's_rough_share_of_the_motion_along_the_path": 0.98, "atoms_around_the_adatom_A": "Co 0.00 0.00 0.00; Ag 1.39 -0.11 -2.09; Ag -1.39 -0.11 -2.09; Ag 0.00 2.19 -1.83; Ag 0.00 -2.41 -1.84; Ag 2.70 2.23 -1.99; Ag -2.70 2.23 -1.99; Ag 2.70 -2.45 -1.99; Ag -2.70 -2.45 -1.99"}, "other site 1": {"energy_over_the_lowest_site_eV": 0.023, "place": "an hcp hollow (above an atom of the second layer)", "nearest_neighbours_A": "1 Ag at 2.56, 2 Ag at 2.57", "height_over_the_clean_slab's_outermost_atom_A": 2.01, "most_displaced_atom_of_the_slab": "Ag, by 0.04 Å", "adatom's_Bader_charge_e": 0.25, "adatom's_Hirshfeld_moment_muB": 2.18, "cell's_moment_muB": 2.19, "change_in_the_work_function_eV": -0.39, "atoms_around_the_adatom_A": "Co 0.00 0.00 0.00; Ag -1.36 -0.79 -2.03; Ag 0.01 1.57 -2.03; Ag 1.37 -0.79 -2.02; Ag -2.69 1.55 -1.97; Ag 0.01 -3.11 -1.97; Ag 2.70 1.55 -1.97"}}, "clean_surface": {"work_function_eV": {"r²SCAN+rVV10": 4.68, "PBEsol": 4.74, "RPBE": 4.4}, "top_layer's_d_band_centre_from_the_Fermi_level_eV": {"r²SCAN+rVV10": {"Ag": -4.62}}}, "free_atom": {"moment_muB": {"r²SCAN+rVV10": 3.0, "PBEsol": 3.0, "RPBE": 3.0}}, "run_times": ["r²SCAN+rVV10 relaxation of a bulk metal in the DFT code (2 atoms): 12 s on 8 vCPUs (AMD EPYC).", "r²SCAN+rVV10 relaxation of a clean slab (64 atoms): 322 s on 16 vCPUs (AMD EPYC).", "search for sites and paths on the learned potential PET-OMat-S v1.0.0 (65 atoms): 256 s on 8 vCPUs (Intel Xeon).", "r²SCAN+rVV10 single points that steer the search in the DFT code, 11 runs (65 atoms): 574 to 1,634 s each on 16 vCPUs (AMD EPYC 9755, Intel Xeon, Intel Xeon 6975P-C, Intel Xeon Platinum 8488C).", "search for sites and paths on the learned potential PET-OMat-S v1.0.0, corrected to the DFT points so far, 3 runs (65 atoms): 65 to 245 s each on 8 vCPUs (AMD EPYC).", "r²SCAN+rVV10 points that settle a minimum, and its search for lower states, in the DFT code, 2 runs (65 atoms): 3,159 to 3,329 s each on 16 vCPUs (Intel Xeon, Intel Xeon 6975P-C).", "r²SCAN+rVV10 points that settle a saddle, and its search for lower states, in the DFT code (65 atoms): 3,019 s on 16 vCPUs (AMD EPYC 9755).", "r²SCAN+rVV10 single point of a clean slab, with the search for lower states, in the DFT code (64 atoms): 475 s on 16 vCPUs (AMD EPYC).", "r²SCAN+rVV10 states of a free atom in the DFT code (1 atoms): 152 s on 8 vCPUs (AMD EPYC).", "r²SCAN+rVV10 single points for the adatom's vibrations in the DFT code, 2 runs (65 atoms): 1,289 to 2,456 s each on 16 vCPUs (AMD EPYC, Intel Xeon).", "PBEsol relaxation of a bulk metal in the DFT code (2 atoms): 8 s on 8 vCPUs (AMD EPYC).", "PBEsol relaxation of a clean slab, 2 runs (64 atoms): 26 to 173 s each on 16 vCPUs (AMD EPYC).", "PBEsol single point of a clean slab, with the search for lower states, in the DFT code (64 atoms): 173 s on 16 vCPUs (AMD EPYC).", "PBEsol states of a free atom in the DFT code (1 atoms): 26 s on 8 vCPUs (AMD EPYC).", "PBEsol points that settle a minimum, and its search for lower states, in the DFT code, 2 runs (65 atoms): 280 to 466 s each on 16 vCPUs (AMD EPYC, Intel Xeon 6975P-C).", "PBEsol points that settle a saddle, and its search for lower states, in the DFT code (65 atoms): 1,008 s on 16 vCPUs (Intel Xeon).", "RPBE relaxation of a bulk metal in the DFT code (2 atoms): 8 s on 8 vCPUs (AMD EPYC).", "RPBE relaxation of a clean slab, 2 runs (64 atoms): 19 to 174 s each on 16 vCPUs (AMD EPYC).", "RPBE single point of a clean slab, with the search for lower states, in the DFT code (64 atoms): 226 s on 16 vCPUs (AMD EPYC).", "RPBE states of a free atom in the DFT code (1 atoms): 30 s on 8 vCPUs (AMD EPYC).", "RPBE points that settle a minimum, and its search for lower states, in the DFT code, 2 runs (65 atoms): 549 to 881 s each on 16 vCPUs (AMD EPYC, AMD EPYC 9755).", "RPBE points that settle a saddle, and its search for lower states, in the DFT code (65 atoms): 3,350 s on 16 vCPUs (Intel Xeon)."]}